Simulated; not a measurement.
{"formula": "Re", "space_group": "P6_3/mmc", "property": "the elastic constants, and the bulk, shear and Young's moduli", "method": {"name": "small strains, starting from the crystal as relaxed in BLYP", "program": "our DFT code", "run_in": "BLYP", "as_run": ["Our DFT code strained the relaxed crystal, in BLYP."], "in_general": "The cell is strained slightly along each independent direction, its atoms are relaxed, and the elastic constants are read from the stresses, in the ground state's own method and magnetic order. The moduli are Hill's means for a dense polycrystal at 0 K. They say how a perfect crystal gives at first, and nothing of when it yields or breaks. Our DFT code, VASP or ABINIT gives the forces and stresses, and our own scripts fit the constants to them. Outside our DFT code they also relax the atoms, and they correct VASP's stress for its cutoff."}, "notes": ["Our DFT code strained the relaxed crystal, in BLYP."], "structure": {"cell": {"a": 2.813, "c": 4.531}, "sites": [["Re", "2c", "1/3", "2/3", 0.25]], "relaxed_in": "BLYP", "starting_structure": "a measured one from the Crystallography Open Database"}, "values": {"bulk_modulus_in_GPa": 323, "shear_modulus_in_GPa": 149, "Young's_modulus_in_GPa": 387}, "notes_on_the_results": {"notes": ["Elastic constants in GPa (atoms relaxed under strains of about 2%, x along a and y in the plane of a and b): C₁₁ = 535, C₁₂ = 234, C₁₃ = 198, C₃₃ = 580, C₄₄ = 131.", "A polycrystal, by Hill's mean: bulk modulus 323 GPa, shear modulus 149 GPa, Young's modulus 387 GPa, Poisson's ratio 0.30."]}, "run_times": {"this_calculation": ["Our DFT code, BLYP relaxation in a fixed cell for the elastic constants, 2 runs (2 atoms, 15,138 k-points, 1 step): 5 s each on 4 vCPUs (AMD EPYC).", "Our DFT code, BLYP relaxation in a fixed cell for the elastic constants, 2 runs (2 atoms, 15,138 k-points): 95 s (12 steps) and 3.3 min (9 steps) on 16 vCPUs.", "Together these used 79 vCPU-minutes."]}}